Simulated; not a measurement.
{"formula": "Cs3U2SCl10", "space_group": "I4/mmm", "property": "refractive index and optical absorption", "method": {"name": "r²SCAN+U by independent particles, moved to HSE06's gap, without excitons, local fields, phonons or spin–orbit coupling", "program": "dft", "known_error": "We have no test on magnets, and in our tests on 54 other crystals with direct gaps over 1.2 eV, it missed the refractive index measured below the gap by 3% on average."}, "notes": ["In a magnet one shift for all transitions is crude, and those within an ion's own shell, which colour many such crystals, are missing. With uranium, spin–orbit coupling could lower the edge by anything from almost nothing to about 1.2 eV, and no value from this spectrum is corrected for that. If p, d or f levels of uranium form a band edge, spin–orbit coupling mixes them, which can brighten a weak or forbidden transition, though not one that parity forbids, and can shrink the spread between polarisations. r²SCAN+U misplaces the f levels of uranium, so the transitions from or to them are unreliable.", "Spin–orbit coupling, which is left out, splits a partly filled f shell, and may change the gap and this spectrum markedly.", "The onsets share the error of HSE06's gap. We have no test on such magnets, and in our tests on four magnetic dioxides of actinides HSE06 missed the measured gap by 0.3 eV on average.", "Coordinates of k are in the reciprocal axes of the conventional cell.", "The remaining notes are on the crystal's structure and ground state.", "The ground state's moments on uranium are the spins alone, without the orbital moments that spin–orbit coupling brings. The real moments on uranium, and their order, may be quite different, or they may vanish.", "In our tests on UO₂, CeO₂ and CeF₃, the gap in r²SCAN+U was about 1 to 3 eV too narrow (against the measured gaps in Chen and Kaltsoyannis, J. Phys. Chem. C 126, 11426, 2022; Lukens et al., Chemical Science, 2023; and Itoh et al., Journal of Luminescence, 2009).", "r²SCAN+U can choose the wrong magnetic order, or give one to a crystal that really has none."], "caution": "The crystal's structure or ground state is in some doubt; see the notes after the results.", "values": {"refractive_index_at_long_wavelengths": 2.01, "electronic_permittivity": 4.18, "refractive_index_at_589_nm": 1.7, "refractive_index_at_589_nm_by_polarisation": {"across c": 1.81, "along c": 1.5}, "birefringence_at_long_wavelengths": 0.785, "birefringence_at_589_nm": 0.304, "abbe_number": null, "onset_of_direct_absorption_at_1_per_μm_eV": 1.14, "onset_above_band_gap_eV": 0.0, "onset_of_direct_absorption_at_10_per_μm_eV": 1.17, "direct_absorption_at_589_nm_per_μm": 0, "efficiency_of_an_ideal_solar_cell_0.5_μm_thick_by_direct_absorption_percent": 16.0}, "structure": {"cell": {"a": 7.453, "c": 21.241}, "sites": [["Cs", "2a", 0, 0, 0], ["Cs", "4d", 0, 0.5, 0.25], ["U", "4e", 0, 0, 0.3798], ["S", "2b", 0, 0, 0.5], ["Cl", "4e", 0, 0, 0.2561], ["Cl", "16m", 0.2462, 0.2462, 0.3741]], "relaxed_in": "r²SCAN+U (U = 1 eV on uranium)", "starting_structure": "a calculated one, made by putting other elements into a structure from the Materials Project or the Crystallography Open Database and relaxing it with the learned potential PET-OMat"}, "ground_state": {"method": "r²SCAN+U", "program": "dft", "energy_above_hull_meV_per_atom": 60, "magnetic_order": "ferromagnetic", "kind_of_order_is_decided_in_this_method": false}, "notes_on_the_results": {"notes": ["Every transition is moved up by 0.33 eV, which makes the least direct gap 1.14 eV, as in HSE06. That is also its band gap.", "The transition across r²SCAN+U's least direct gap, at the zone-boundary point k = (0, 0, 1), is weak: its Kane energy 2|p|²/m is 0.57 eV, as a mean over polarisations (0.00 across c and 1.7 along c). The first transition at that point whose mean Kane energy is 1 eV or more lies 2.28 eV higher. But absorption is strong just above that gap, so the transition across the least direct gap doesn't describe the edge.", "Some polarisation reaches 1 per μm at 1.14 eV, and each has done so by 2.42 eV. But they don't all reach it at once until 3.40 eV. By axis, it is first reached at 2.41 eV across c and 1.14 eV along c.", "Up to 8 eV, the mean ε₂, smoothed by 0.1 eV, has 6 peaks, of which the lowest in energy and the most prominent are 7.2 at 1.2 eV, 1.8 at 3.4 eV, 2.2 at 5.5 eV and 2.3 at 6.8 eV.", "The mean index rises by 0.2546 from 656 to 486 nm, for an Abbe number of 2.8, which doesn't count, since the crystal absorbs at or near those wavelengths.", "The mean indices, the absorption, its onsets and the efficiency are from n and k averaged over the three principal polarisations, whose permittivities are the eigenvalues of the complex tensor. The electronic permittivity is the mean of those eigenvalues in the static limit, and so needn't be the mean index squared.", "Sunlight (AM1.5G) offers 43.0 mA/cm² above the band gap of 1.14 eV, of which a film 500 nm thick on a mirror, with no reflection at its front, absorbs 21.0. With only the radiative loss of a perfect absorber with that gap, a film's efficiency would be 16.0%.", "At photon energies where a polarisation has a negative ε₁ and an ε₂ under 0.05, it reflects light and hardly absorbs it, so its k counts as zero in the absorption, the onsets and the efficiency. That holds for a uniform film, and for these smeared lines, which have no far tails. Lines with tails could absorb much of that light, and so could a film of very fine grains, unless all three ε₁ are negative. Counting that k would raise the efficiency from 16.0 to 18.0%. Part of the solar current comes from photon energies at which a polarisation has a negative ε₁, and a flat face would reflect over 90% of its light. Leaving those k out would lower the efficiency from 16.0 to 11.2%.", "The remaining notes are on the crystal's structure and ground state.", "The magnetic order is undecided, since the lowest states are too close to rank with confidence."]}, "run_times": {"this_property": ["HSE06 single point with band energies (16 atoms, 16 k-points, bands at 2 k-points, spin-polarised): 2.8 min on 16 vCPUs (AMD EPYC).", "HSE06 single point with band energies (16 atoms, 16 k-points, bands at 2 k-points, spin-polarised): 2.8 min on 32 vCPUs (Intel Xeon).", "PBEsol+U single point, 6 runs (16 atoms, 9 k-points, spin-polarised): 17 to 49 s each on 4 vCPUs (Intel Xeon), summing to 3.3 min.", "PBEsol+U search for the lowest filling of the orbitals (16 atoms, 9 k-points, spin-polarised, light settings): 7.5 min on 4 vCPUs (Intel Xeon).", "r²SCAN+U single point with independent-particle optics (16 atoms, 64 k-points, 124 empty bands, k·p interpolation between the k-points, spin-polarised): 36 min on 4 vCPUs (Intel Xeon).", "r²SCAN+U single point with independent-particle optics (16 atoms, 64 k-points, 1 k-point for the optics, 52 empty bands, spin-polarised): 29 s on 16 vCPUs (AMD EPYC).", "Together these used 5.5 vCPU-hours."]}}